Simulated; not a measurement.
{"formula": "TlAgV2O6", "space_group": "C2/c", "property": "band gap under pressure", "method": {"name": "r²SCAN, from cells of slightly less and more volume with the shape and atoms relaxed, at 0 K", "program": "dft", "known_error": "In our tests of r²SCAN on nine mostly stiff crystals without moments, the gap's dE/d ln V was on average 1.0 eV from the measured one and its dE/dP 7 meV per GPa, though a soft crystal's error per GPa can be many times that."}, "notes": ["The slopes leave out spin–orbit coupling, which can change them.", "The remaining notes are on the crystal's structure and ground state.", "r²SCAN puts Cu's and Ag's filled d levels too high, so such a compound's gap is typically 0.8 to 1.5 eV too narrow, and can close."], "caution": "Some of these results are doubtful; see the notes after them.", "structure": {"cell": {"a": 10.743, "b": 10.184, "c": 5.839, "beta": 103.48}, "sites": [["Tl", "4e", 0, 0.2142, 0.25], ["Ag", "4e", 0, 0.6063, 0.25], ["V", "8f", 0.2139, 0.0822, 0.7834], ["O", "8f", 0.127, 0.4234, 0.1501], ["O", "8f", 0.1553, 0.0115, 0.0198], ["O", "8f", 0.1628, 0.2339, 0.7308]], "relaxed_in": "r²SCAN", "starting_structure": "a measured one from the Crystallography Open Database"}, "values": {"gap_slope_with_pressure_meV_per_GPa": null, "gap_slope_with_log_volume_eV": null, "least_direct_gap_slope_with_log_volume_eV": 2.42, "hydrostatic_bulk_modulus_GPa": 43.2}, "ground_state": {"method": "r²SCAN", "program": "dft", "energy_above_hull_meV_per_atom": 0, "band_gap_eV": 2.38, "band_gap_with_spin_orbit_eV": 2.35, "magnetic_order": "none"}, "notes_on_the_results": {"notes": ["With 2% less and more volume (steps of 0.02 in ln V), and the shape and atoms relaxed, the pressure changes by +0.92 and −0.81 GPa, which is a bulk modulus of 43.2 GPa. Each 1% of volume changes a by 0.29%, b by 0.54% and c by 0.22%, and the angles too.", "The r²SCAN gap changes by −46 meV when squeezed and by +10 meV when stretched. Those make no single slope. The squeezed side alone gives a dE/d ln V of 2.31 eV and the stretched side 0.52, and neither counts as a result.", "The least direct gap changes by −52 meV when squeezed and by +44 meV when stretched, so its dE/d ln V is 2.42 eV and its dE/dP is −56.0 meV per GPa."]}, "run_times": {"this_property": ["r²SCAN relaxation in a fixed cell, 9 runs (20 atoms, 144 k-points): from 14 s (1 step) to 39 s (6 steps) on 16 vCPUs (AMD EPYC), summing to 4.5 min.", "r²SCAN single point with band energies, 3 runs (20 atoms): from 10 s (30 k-points, bands at 51 k-points) to 13 s (36 k-points, bands at 64 k-points) on 16 vCPUs (AMD EPYC), summing to 34 s.", "Together these used 81 vCPU-minutes."]}}